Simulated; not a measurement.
{"formula": "Tl3Ba2NpS6", "space_group": "C2/m", "property": "magnetic ground state among collinear orders", "method": {"name": "r²SCAN+rVV10", "program": "dft", "known_error": "On compounds of Ce, Yb and the actinides in our tests, it told rightly whether a magnet has a net moment or is an antiferromagnet in 29 of 41, and gave moments to 30 of 43 that have no magnetic order."}, "notes": ["The moments are spins alone, and a site's is that within a sphere whose radius is about 0.4 of its atom's shortest bond.", "A label such as S1 counts that element's sites, in the structure's order.", "The values with spin–orbit coupling rest on a further run, with no atom moved and the spins started along c. All the others leave it out. A small change in an actinide's spin doesn't show that the coupling matters little.", "A partly filled 5f shell has several states in r²SCAN, and a calculation can end in one that is up to 0.1 eV per atom above the lowest, with another gap and another ranking of the magnetic orders.", "The moments on neptunium are the spins alone, without the orbital moment, which opposes the spin and is usually as large or larger. The real moments on neptunium, and their order, may be quite different, or they may vanish.", "r²SCAN puts the filled 5f levels of neptunium too high and the empty ones too low, so the real gap may be much wider than r²SCAN's."], "caution": "Some of these results are doubtful; see the notes after them.", "values": {"magnetic_order": "antiferromagnetic", "kind_of_order_is_decided_in_this_method": true, "net_moment_μB_per_formula_unit": 0.0, "site_moments_μB": {"Np": [2.39, -2.39], "S1": [0.04, -0.04], "S2": [0.09, -0.09]}, "with_spin_orbit": {"sizes_of_spin_moments_μB": {"Np": 2.18}}, "without_it_on_the_same_k_points": {"sizes_of_spin_moments_μB": {"Np": 2.39}}, "list_of_orders": [{"order": "the ground state's order (spins opposed in none of the Np–Np pairs at 7.50 Å and half at 7.58 Å)", "energy_meV_per_magnetic_atom": -3.5}, {"order": "spins opposed in all of the Np–Np pairs at 7.50 Å and none at 7.58 Å", "energy_meV_per_magnetic_atom": -3.4}, {"order": "spins opposed in all of the Np–Np pairs at 7.50 Å and all at 7.58 Å", "energy_meV_per_magnetic_atom": -2.4}, {"order": "spins opposed in none of the Np–Np pairs at 7.50 Å and all at 7.58 Å", "energy_meV_per_magnetic_atom": -1.1}, {"order": "parallel spins", "energy_meV_per_magnetic_atom": 0}]}, "structure": {"cell": {"a": 7.666, "b": 13.083, "c": 7.503, "beta": 109.15}, "sites": [["Tl", "2a", 0, 0, 0], ["Tl", "4g", 0, 0.3376, 0], ["Ba", "4h", 0, 0.1654, 0.5], ["Np", "2d", 0, 0.5, 0.5], ["S", "4i", 0.2858, 0, 0.7272], ["S", "8j", 0.2117, 0.3602, 0.7073]], "relaxed_in": "r²SCAN+rVV10", "starting_structure": "a calculated one from the Alexandria database"}, "ground_state": {"method": "r²SCAN+rVV10", "program": "dft", "energy_above_hull_meV_per_atom": 54}, "notes_on_the_results": {"notes": ["By their coarse meshes of k-points, the list's energies can be several meV off.", "Spins are parallel out to 7.50 Å, and opposed in half of the Np–Np pairs at 7.58 Å and in all at 7.67 Å. The spins form alternating (110) layers, 6.3 Å apart. With its spins parallel, the net moment is 2.00 μB per formula unit, which counts the spin outside the spheres too.", "This is the lowest state found from seven collinear starts. The list's distances and energies, per Np, are from rougher runs with fewer k-points, on the structure relaxed from parallel spins. With the full k-points, and relaxed only where that promised a gain, this state lies 3.5 meV per Np below parallel spins. Relaxing this order promised next to no gain, so its structure is the one to which the parallel start relaxed. The list leaves out further states, from −1.0 up."]}}